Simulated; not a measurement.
{"title": "Cl₂ breaking its Cl–Cl bond, on bare In₀.₅Ga₀.₅As(110)", "sort": "an etchant's dissociation", "process": "chemical etching, by neutral molecules or atoms in a vacuum, with no ions, light or solvent", "equation": "the surface + Cl₂(g) → Cl (on 1 As) + Cl (on 1 Ga)", "notation": "A star marks an atom that is bound to the rest of the solid, a dot a dangling bond, and (g) one molecule or atom in the gas.", "surface": "bare In₀.₅Ga₀.₅As(110).", "molecules": ["Cl₂, chlorine"], "series": [{"series": "A molecule breaks one of its bonds on a bare surface (the surface: bare In₀.₅Ga₀.₅As(110))", "what_changes": "the etchant", "here": "Cl₂"}, {"series": "A molecule breaks one of its bonds on a bare surface (the etchant: Cl₂)", "what_changes": "the surface and its site", "here": "bare In₀.₅Ga₀.₅As(110)"}], "method": {"slab": "The slab was cut from the bulk crystal, with 5 atomic layers and a bare, relaxed back. The lowest 2 are held. For this record DFT relaxed all but the 24 held atoms of the slab's 60 (Ga₁₅In₁₅As₃₀), in a periodic cell of 10.16 by 14.35 Å at 90° (1.46 nm²) that is 25 Å high. The cell's sides and the held atoms' places were set beforehand, with our DFT code, another plane-wave PAW code.", "dft": "Plane-wave PAW DFT in VASP 6.6.1, with a cutoff of 500 eV, a 2×2 mesh of k-points shifted from Γ by 0.5 and 0.5 of a step, Gaussian smearing of 0.01 eV and a dipole correction. Each gas is one molecule in a box, at the same cutoff. The PAW datasets are VASP's As_GW, As_d, Cl_h, Ga_d and In_d, whose projectors are applied in real space on slabs. Of an element's two, the one with the d shell as valence is for its atoms in the bonds that the search named, those that leave, those bound to N, O or F before the step, and a gas's. Structures were converged on r²SCAN+rVV10's own forces, to 0.045 eV/Å unless a doubt says otherwise, by our optimiser, in which a learned potential only chooses the next point. Each energy is then a single point from a fresh start, with its total moment held at a whole number. Where a closed shell on a slab had orbitals that polarise easily, or a narrow gap, a start with opposed moments was tried too, and a triplet if that won, if the gap was narrow or, in r²SCAN+rVV10, if one atom had filled and empty levels close together. A molecule with a small gap was tried at other total moments. Other methods began from r²SCAN+rVV10's moments, and on a slab kept an open shell's total. The lowest state is given, and that search can miss a lower one. The values in HSE06-D3(BJ), rev-vdW-DF2 and RPBE are such single points on r²SCAN+rVV10's structures, and not those methods' own minima or saddles. RPBE has no dispersion term, so can put a state that dispersion binds, as it does a large adsorbed molecule, far too high. Short launches in RPBE start each run, seed its spins, and print the charges of r²SCAN+rVV10's orbitals, which they then hold still. Their energies and forces, of which VASP can warn, aren't used. HSE06's exact exchange is on VASP's coarser grid (PRECFOCK = Fast), which by an estimate puts about 1% of such cases off by 0.02 to 0.05 eV, or over 10% of a small value.", "search": "Paths were searched with the potential PET-MAD (PET-MAD-S 1.6, learned from r²SCAN without spin), with D3(BJ) added. From 12 choices of reacting atoms it relaxed 103 poses with the bonds half made, tried to climb from 20 of them to saddles, and drove the bonds from 10 other starts, and found 10 paths, repeats included. The choices were of these sorts: with only Cl drawn to In; with only Cl drawn to Ga; with Cl drawn to In and Cl to As; with Cl drawn to Ga and Cl to As; with Cl drawn to In and Cl to Ga; with Cl drawn to Ga and Cl to In. 3 of the lowest paths were then tried in DFT. The record gives one that runs downhill from the gas if there is one, and otherwise the lowest, preferring those without side reactions. Each saddle has a negative curvature in DFT, and was followed down on both sides. A lower path, or another reaction altogether, may exist. Any barrier between the gas and the path's start wasn't searched for in DFT. Beside those counts, a second search from 40 new starts, with another learned potential, offered DFT no further path. The lowest product was sought from poses of the whole gas, and then by 193 relaxations in another learned potential, with the fragments set down at random sites or as in like cases' products. DFT relaxed 4 of the forms that those searches gave. The times that are listed leave out those searches' runs on the potentials.", "zero_point_terms": "They are harmonic, from the vibrations of 9 atoms at and around the reacting bonds, with all the others held. DFT's are from central differences of 0.03 Å, which soften the turning of an X–H, so that a free H₂'s or HF's reads up to about 200i cm⁻¹. "}, "known_errors": ["This sort of step hasn't been checked against measurements. Where 17 saddles from the same search were set against experiments, mostly for small molecules on silicon and metals, r²SCAN+rVV10's energy from the gas was off by 0.38 eV on average (70% of their mean size), and too low in 16. These checks, and any counts of repeated searches, are from calculations in our DFT code, another code. The quickest 26 of 28 steps that were searched afresh in both codes had the same sort of outcome, though in one a search found only a part of the path. Their r²SCAN+rVV10 barriers and other energies differed by a mean 0.018 eV (under 2%), and by at most 0.05 eV but for two reaction energies (0.13 and 0.28 eV), whose searches probably found different products. The other 2 weren't compared.", "In a random 44 steps with a whole barrier, a harder search from another seed moved that by a mean 0.04 eV (3%), and lowered no highest saddle by over 0.05 eV, but in two it found only a barrier 0.3 or 0.5 eV (5 or 48%) higher. Of eight with a partial or stray path, it lowered one by 1.05 eV (75% of those barriers' mean). Of 11 with no barrier, it gave a saddle in one. ", "Energies are electronic ones, extrapolated to no smearing, with no zero-point, thermal or entropy terms and no spin–orbit coupling. They hold for this slab and coverage, and the slab's size wasn't varied for this case.", "The usual search tries only some starts, at nearby pairs of sites, so for a dissociation it can miss a much easier route, such as an attack from another side or by a farther atom."], "doubts": ["The alloy is modelled as ordered, with alternate cube planes of In and Ga, so that the two alternate along the face's chains."], "reacting_bonds": {"mechanism_searched": "One Cl–Cl bond parts. The halves were drawn towards open atoms of the surface, but are free to end anywhere, or to part further.", "site_and_mechanism": "with Cl drawn to Ga and Cl to In", "bonds_to_break": ["Cl61–Cl62"], "pairs_that_the_search_drew_together": ["Ga55–Cl61", "In52–Cl62"]}, "outcome": "One saddle was found on the path. The lowest product found is another form of Cl (on 1 As) + Cl (on 1 Ga).", "values": [{"quantity": "barrier", "definition": "The energy of the saddle less that of the path's start.", "eV": {"r²SCAN+rVV10": 0.03, "HSE06-D3(BJ)": 0.08, "rev-vdW-DF2": 0.01, "RPBE": 0.12}, "agreement": "The slab's 3 methods with dispersion span 0.07 eV.", "zero_point_term_to_add_eV": {"r²SCAN+rVV10": 0.0}}, {"quantity": "saddle's energy from the gas", "definition": "The energy of the saddle less that of the reactants apart. It's negative where the saddle lies below the gas's level.", "eV": {"r²SCAN+rVV10": -0.67, "HSE06-D3(BJ)": -0.44, "rev-vdW-DF2": -0.76, "RPBE": -0.11}, "agreement": "The slab's 3 methods with dispersion agree on the sign, and span 0.32 eV, or 48% of r²SCAN+rVV10's value. RPBE, without dispersion, has the same sign as r²SCAN+rVV10.", "zero_point_term_to_add_eV": {"r²SCAN+rVV10": 0.01}}, {"quantity": "reverse barrier", "definition": "The energy of the saddle less that of the path's end.", "eV": {"r²SCAN+rVV10": 2.22, "HSE06-D3(BJ)": 2.45, "rev-vdW-DF2": 1.92, "RPBE": 1.99}, "agreement": "The slab's 3 methods with dispersion span 0.53 eV, or 24% of r²SCAN+rVV10's value.", "zero_point_term_to_add_eV": {"r²SCAN+rVV10": -0.02}}, {"quantity": "reaction energy", "definition": "The energy of the path's end less that of the reactants apart. It's negative where the step releases energy. The product is the minimum in which this path ends, and may not be the lowest.", "eV": {"r²SCAN+rVV10": -2.89, "HSE06-D3(BJ)": -2.89, "rev-vdW-DF2": -2.68, "RPBE": -2.1}, "agreement": "The slab's 3 methods with dispersion agree on the sign, and span 0.21 eV, or 7% of r²SCAN+rVV10's value. RPBE, without dispersion, has the same sign as r²SCAN+rVV10.", "zero_point_term_to_add_eV": {"r²SCAN+rVV10": 0.02}}, {"quantity": "reaction energy to the lowest product found", "definition": "The energy of the same bond's splitting, to the lowest product of a separate search over sites and conformers, which a learned potential proposed and DFT relaxed. No path to that product was calculated. This case's series take this value. In it Cl61 is bonded to Ga55; Cl62 is bonded to As49.", "eV": {"r²SCAN+rVV10": -3.42, "HSE06-D3(BJ)": -3.45, "rev-vdW-DF2": -3.16, "RPBE": -2.59}, "agreement": "The slab's 3 methods with dispersion agree on the sign, and span 0.29 eV, or 8% of r²SCAN+rVV10's value. RPBE, without dispersion, has the same sign as r²SCAN+rVV10."}], "rate_constants": {"about": "log₁₀ of rates in s⁻¹ over one saddle at one site, by harmonic transition-state theory. Each takes its method's energies, and r²SCAN+rVV10's quantum vibrations of the atoms that the zero-point terms cover, with those under 50 cm⁻¹ raised to that. The spread is that of the methods with dispersion. It isn't the whole error, since tunnelling, other paths, anharmonic motion and the other atoms' entropy are left out. None is given where a barrier is too low for the theory, or from a molecule that the method binds by under 3kT. They haven't been checked against measurements, and aren't rates of growth or etching.", "tables": [{"of": "From the path's start over the saddle. The molecule can desorb instead, so this doesn't rank gases by how readily they react.", "rates": [{"celsius": 25, "log10_per_second": {"r²SCAN+rVV10": null, "HSE06-D3(BJ)": 11.1, "rev-vdW-DF2": null, "RPBE": 10.3}}, {"celsius": 250, "log10_per_second": {"r²SCAN+rVV10": null, "HSE06-D3(BJ)": 11.7, "rev-vdW-DF2": null, "RPBE": 11.2}}, {"celsius": 600, "log10_per_second": {"r²SCAN+rVV10": null, "HSE06-D3(BJ)": 11.9, "rev-vdW-DF2": null, "RPBE": 11.7}}]}, {"of": "Backwards from the path's end over the saddle. ", "rates": [{"celsius": 25, "log10_per_second": {"r²SCAN+rVV10": -24.8, "HSE06-D3(BJ)": -28.7, "rev-vdW-DF2": -19.7, "RPBE": -20.8}, "spread_in_decades": 9.0}, {"celsius": 250, "log10_per_second": {"r²SCAN+rVV10": -8.7, "HSE06-D3(BJ)": -10.9, "rev-vdW-DF2": -5.8, "RPBE": -6.4}, "spread_in_decades": 5.1}, {"celsius": 600, "log10_per_second": {"r²SCAN+rVV10": -0.1, "HSE06-D3(BJ)": -1.4, "rev-vdW-DF2": 1.6, "RPBE": 1.2}, "spread_in_decades": 3.0}]}]}, "notes": ["In the potential, 8 of the 10 paths that were found reached the product with no saddle."], "states": {"about": "All of these are r²SCAN+rVV10's, unless a key names another method. An atom's number is its place in the cell, and a bonded neighbour is any atom within about 1.3 times the sum of the covalent radii, which at a saddle can be a mere contact. Energies count from the surface before the step, with any arriving gas far away. An imaginary wavenumber is from DFT's curvature along a direction that the optimiser's model gave, so its size is roughly a lower limit. A slab's gap and edges are those of the whole thin slab at its k-points, surface states and underside included, so they aren't the material's own. Those points omit Γ, so they can overstate even the slab's gap, and serve only to compare states. Where a molecule has no bound empty level, its LUMO is a state of its box. The dipole is the whole cell's, and is positive where its positive end is on top. Bader's charges are from VASP's smooth valence density, in basins that critic2 found, and in tests lay up to 0.23 e from those of our DFT code (about 6% of Si's, and 10% of H's). ", "in_order": [{"state": "the surface before the step", "is": "a minimum", "bonded_neighbours_Å": {"In52": "As37 2.59, As60 2.60, As49 2.61", "Ga55": "As58 2.42, As46 2.43, As49 2.43"}, "bader_charges_e": {"In52": 0.72, "Ga55": 0.64}, "gap_eV": {"r²SCAN+rVV10": 1.64, "HSE06-D3(BJ)": 1.97}, "band_edges_from_the_vacuum_eV": {"r²SCAN+rVV10": {"highest_filled": -5.39, "lowest_empty": -3.75}, "HSE06-D3(BJ)": {"highest_filled": -5.54, "lowest_empty": -3.56}}, "dipole_e_Å": 0.0}, {"state": "the arriving gas", "is": "a molecule of Cl₂", "lengths_Å": {"Cl61–Cl62": 1.99}, "bonded_neighbours_Å": {"Cl61": "Cl62 1.99", "Cl62": "Cl61 1.99"}, "bader_charges_e": {"Cl61": 0.0, "Cl62": 0.0}, "homo_lumo_gap_eV": {"r²SCAN+rVV10": 3.5, "HSE06-D3(BJ)": 4.8}}, {"state": "the path's start", "is": "a minimum", "energy_eV": -0.71, "lengths_Å": {"Cl61–Cl62": 2.31, "Ga55–Cl61": 2.37, "In52–Cl62": 5.72}, "bonded_neighbours_Å": {"In52": "As37 2.60, As60 2.60, As49 2.61", "Ga55": "Cl61 2.37, As49 2.43, As46 2.44, As58 2.58", "Cl61": "Cl62 2.31, Ga55 2.37, As58 2.67", "Cl62": "Cl61 2.31"}, "bader_charges_e": {"In52": 0.72, "Ga55": 0.77, "Cl61": -0.25, "Cl62": -0.29, "sum over the atoms from the gas": -0.54}, "gap_eV": {"r²SCAN+rVV10": 1.0, "HSE06-D3(BJ)": 1.39}, "dipole_e_Å": -0.42, "other_bonds_since_the_reactants": "As58–Cl61 formed"}, {"state": "the saddle", "is": "a saddle", "energy_eV": -0.67, "lengths_Å": {"Cl61–Cl62": 2.41, "Ga55–Cl61": 2.31, "In52–Cl62": 5.25}, "bonded_neighbours_Å": {"In52": "As37 2.59, As60 2.61, As49 2.62", "Ga55": "Cl61 2.31, As49 2.42, As46 2.44, As58 2.65", "Cl61": "Ga55 2.31, Cl62 2.41, As58 2.62", "Cl62": "Cl61 2.41"}, "bader_charges_e": {"In52": 0.72, "Ga55": 0.8, "Cl61": -0.3, "Cl62": -0.38, "sum over the atoms from the gas": -0.68}, "gap_eV": {"r²SCAN+rVV10": 0.95, "HSE06-D3(BJ)": 1.29}, "dipole_e_Å": -0.41, "other_bonds_since_the_reactants": "As58–Cl61 formed"}, {"state": "the path's end", "is": "a minimum", "energy_eV": -2.89, "lengths_Å": {"Cl61–Cl62": 3.34, "Ga55–Cl61": 2.2, "In52–Cl62": 4.5}, "bonded_neighbours_Å": {"In52": "As49 2.57, As37 2.62, As60 2.63", "Ga55": "Cl61 2.20, As58 2.47, As49 2.48, As46 2.55", "Cl61": "Ga55 2.20", "Cl62": "As51 2.18"}, "bader_charges_e": {"In52": 0.73, "Ga55": 0.92, "Cl61": -0.62, "Cl62": -0.46, "sum over the atoms from the gas": -1.08}, "gap_eV": {"r²SCAN+rVV10": 1.58, "HSE06-D3(BJ)": 1.96}, "dipole_e_Å": -0.37, "other_bonds_since_the_reactants": "As51–Cl62 formed"}]}, "structures": {"about": "Positions in Å of the reacting groups and the atoms that hold them, with the vacuum along +z. The minima and saddles are r²SCAN+rVV10's. The slab is periodic in its plane, so two bonded atoms may be printed a cell apart.", "the path's start": "As37 -0.83 -1.25 12.48; As46 -4.08 1.04 12.62; As49 -0.65 2.62 14.82; As51 -4.05 -2.17 14.80; In52 0.31 0.25 14.27; Ga55 -3.00 2.52 14.23; As58 -4.00 4.77 15.01; As60 2.78 -0.12 15.01; Cl61 -4.34 2.39 16.18; Cl62 -4.44 0.46 17.44", "the saddle": "As37 -0.83 -1.25 12.50; As46 -4.07 1.04 12.62; As49 -0.63 2.63 14.82; As51 -4.05 -2.25 14.81; In52 0.31 0.25 14.28; Ga55 -2.96 2.52 14.21; As58 -3.99 4.83 15.02; As60 2.78 -0.11 15.02; Cl61 -4.34 2.45 16.07; Cl62 -4.26 0.18 16.86", "the path's end": "As37 -0.80 -1.23 12.53; As46 -4.03 1.10 12.77; As49 -0.63 2.66 14.85; As51 -4.20 -2.59 14.33; In52 0.28 0.31 14.35; Ga55 -3.10 2.51 14.68; As58 -3.96 4.81 14.98; As60 2.77 -0.10 15.06; Cl61 -3.85 1.63 16.55; Cl62 -3.38 -1.64 16.12"}, "run_times": ["search for the step's paths with the learned potential PET-MAD and D3(BJ) (62 atoms): 493 s on 16 vCPUs (AMD EPYC).", "starts for a second search with the learned potential PET-MAD and D3(BJ) (62 atoms): 170 s on 8 vCPUs (AMD EPYC).", "searches for saddles and their ends with a learned potential, and not DFT (62 atoms): 25 s on one shared H100.", "r²SCAN+rVV10 relaxation in VASP, with the learned potential PET-MAD choosing the steps, 6 runs (60 to 62 atoms): 702 to 1,462 s each on 32 vCPUs (AMD EPYC, Intel Xeon).", "r²SCAN+rVV10 single point in VASP, after a rough start in RPBE, 9 runs (60 to 62 atoms): 1,261 to 3,081 s each on 32 vCPUs (AMD EPYC, Intel Xeon).", "r²SCAN+rVV10 relaxation of a molecule in VASP, with the learned potential PET-MAD choosing the steps (2 atoms): 92 s on 8 vCPUs (AMD EPYC).", "r²SCAN+rVV10 single point of a molecule in VASP, after a rough start in RPBE (2 atoms): 130 s on 8 vCPUs (AMD EPYC).", "r²SCAN+rVV10 search for saddles and their ends in VASP, with the learned potential PET-MAD choosing the steps (62 atoms): 28,614 s on 32 vCPUs (AMD EPYC).", "rev-vdW-DF2 single point in VASP, after a rough start in RPBE, 5 runs (60 to 62 atoms): 876 to 1,275 s each on 32 vCPUs (AMD EPYC, Intel Xeon).", "RPBE single point in VASP, after a rough start in RPBE, 5 runs (60 to 62 atoms): 572 to 1,423 s each on 32 vCPUs (AMD EPYC).", "HSE06-D3(BJ) single point in VASP, after a rough start in RPBE, 5 runs (60 to 62 atoms): 6,282 to 11,613 s each on 32 vCPUs (AMD EPYC, Intel Xeon).", "rev-vdW-DF2 single point of a molecule in VASP, after a rough start in RPBE (2 atoms): 137 s on 8 vCPUs (AMD EPYC).", "RPBE single point of a molecule in VASP, after a rough start in RPBE (2 atoms): 50 s on 8 vCPUs (AMD EPYC).", "HSE06-D3(BJ) single point of a molecule in VASP, after a rough start in RPBE (2 atoms): 31 s on 8 vCPUs (AMD EPYC).", "r²SCAN+rVV10 force constants by finite differences in VASP, 4 runs (60 to 62 atoms): 7,178 to 19,496 s each on 32 vCPUs (AMD EPYC, Intel Xeon).", "r²SCAN+rVV10 force constants by finite differences in VASP (2 atoms): 271 s on 8 vCPUs (AMD EPYC)."]}